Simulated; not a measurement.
{"formula": "YbAs", "space_group": "Fm-3m", "property": "the elastic constants, and the bulk, shear and Young's moduli", "method": {"name": "small strains, starting from the crystal as relaxed in SCAN", "program": "VASP 6.6.1", "run_in": "SCAN", "as_run": ["VASP strained the relaxed crystal, in SCAN."], "in_general": "The cell is strained slightly along each independent direction, its atoms are relaxed, and the elastic constants are read from the stresses, in the ground state's own method and magnetic order. The moduli are Hill's means for a dense polycrystal at 0 K. They say how a perfect crystal gives at first, and nothing of when it yields or breaks. Our DFT code, VASP or ABINIT gives the forces and stresses, and our own scripts fit the constants to them. Outside our DFT code they also relax the atoms, and they correct VASP's stress for its cutoff."}, "notes": ["VASP strained the relaxed crystal, in SCAN."], "caution": "Some of these results are doubtful; see the notes after them.", "values": {"bulk_modulus_in_GPa": 66, "shear_modulus_in_GPa": 35, "Young's_modulus_in_GPa": 88}, "structure": {"cell": {"a": 5.74}, "sites": [["Yb", "4a", 0, 0, 0], ["As", "4b", 0.5, 0.5, 0.5]], "relaxed_in": "SCAN", "starting_structure": "a measured one from the Crystallography Open Database"}, "notes_on_the_results": {"notes": ["Elastic constants in GPa (atoms relaxed under strains of about 2%): C₁₁ = 162, C₁₂ = 18.3, C₄₄ = 20.1.", "A polycrystal, by Hill's mean: bulk modulus 66.2 GPa, shear modulus 34.5 GPa, Young's modulus 88.2 GPa, Poisson's ratio 0.28. The crystal is so anisotropic that the mean is only a rough guide, since Reuss's and Voigt's bounds put the shear modulus between 28.3 and 40.8 GPa."]}, "run_times": {"this_calculation": ["The learned potential PET-OMat, finite-difference Hessian to precondition DFT's relaxation, 2 runs (2 atoms): 1 s each on 4 vCPUs (AMD EPYC).", "VASP, SCAN relaxation in a fixed cell for the elastic constants, 2 runs (2 atoms, 20×20×20 k-mesh, 1 step): 7.9 to 8.8 min each on 16 vCPUs (AMD EPYC).", "Together these used 4.4 vCPU-hours."]}}